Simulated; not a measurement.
{"formula": "AgMgVO4", "space_group": "Pnma", "property": "point defect", "of": {"defect": "V vacancy"}, "method": {"name": "HSE06 supercell at one k-point, with the atoms held where r²SCAN left them after a search in PBEsol, and corrected for its size", "program": "VASP 6.6.1, with our DFT code for the band gap and the permittivities, and pydefect 0.10.1 for the correction", "known_error": "This sort of defect wasn't checked systematically, but donors' levels deeper than 0.1 eV were 0.3 eV from measured ones on average, and anion vacancies' 0.5 eV."}, "notes": ["Charges from +3 to −5 were calculated, in a supercell of 112 atoms whose images lie 11.6 Å apart. There, at one mean-value k-point, away from Γ, VASP relaxed 70 defect structures with PBEsol, and then, with r²SCAN, the best at each charge that the defect held. A relaxation stops, often at its first step in the second functional, once it is predicted to gain under 4 meV more in the first or 8 meV in the second, and that gain is counted. One that runs out of steps may have up to 50 meV left. The size correction (after Kumagai and Oba) uses a static permittivity of 13 to 30 by axis.", "Each charge's spin was chosen at a k-point that splits degenerate levels, and in PBEsol unless another came close there, so a higher one may be the true one. Only the nearest neighbours are listed, so longer bonds may be left out.", "In such a compound of V, HSE06's gap may be too wide as well as too narrow, and the levels' depths err with it.", "The remaining notes are on the crystal's structure and ground state.", "r²SCAN puts Cu's and Ag's filled d levels too high, so such a compound's gap is typically 0.8 to 1.5 eV too narrow, and can close."], "caution": "Some of these results are doubtful; see the notes after them.", "structure": {"cell": {"a": 9.408, "b": 6.705, "c": 5.315}, "sites": [["Ag", "4c", 0.1507, 0.25, 0.4973], ["Mg", "4a", 0, 0, 0], ["V", "4c", 0.3218, 0.25, 0.023], ["O", "4c", 0.1348, 0.25, 0.0584], ["O", "4c", 0.3841, 0.25, 0.7141], ["O", "8d", 0.1144, 0.5516, 0.6833]], "relaxed_in": "r²SCAN", "starting_structure": "a calculated one from the Materials Project"}, "values": {"host_band_gap_eV": 3.82, "stable_charges": [2, 0, -2, -4, -5], "further_charges_may_be_stable": true, "transition_levels": [{"charges": "+2/0", "above_valence_band_eV": 0.82, "below_conduction_band_eV": 3.0}, {"charges": "0/-2", "above_valence_band_eV": 1.78, "below_conduction_band_eV": 2.03}, {"charges": "-2/-4", "above_valence_band_eV": 2.28, "below_conduction_band_eV": 1.54}, {"charges": "-4/-5", "above_valence_band_eV": null, "below_conduction_band_eV": null}]}, "ground_state": {"method": "r²SCAN", "program": "our DFT code", "energy_above_hull_meV_per_atom": 11, "magnetic_order": "none"}, "notes_on_the_results": {"notes": ["VASP then ran HSE06 on ten of the defect's structures and on the perfect cell, with the atoms held. Those are the states that were stable in r²SCAN or might become so, and the hybrid hasn't tested any other charge. The valence-band top is the perfect cell's highest level, moved by r²SCAN's step from its k-point to the true top, and the gap of 3.8 eV is HSE06's by our DFT code.", "A hybrid can put a charge's structures and spins in another order than r²SCAN does, and tends to favour bonds between anions. So any other one that r²SCAN had relaxed was to be repeated too, if by r²SCAN's differences of energy it would come within 0.2 eV of being stable in HSE06, or within 0.8 eV where it has more such bonds than r²SCAN's choice. That added five runs, at a charge of 0, −1 and −2. For the charge of 0, a state with two more such bonds lies 0.96 eV below the first one that HSE06 ran, and takes its place. r²SCAN had put it 0.45 eV above its own choice.", "As the Fermi level rises through the gap, the defect's charge goes from +2 to 0, then −2, then −4, then −5. (+2/0) lies 0.82 eV above the valence-band top and 3.00 eV below the conduction-band bottom. It takes more than one electron at once (negative U), and there the charge +1 lies 1.09 eV higher. (0/−2) lies 1.78 eV above the valence-band top and 2.03 eV below the conduction-band bottom. It takes more than one electron at once (negative U), and there the charge −1 lies 0.14 eV higher. (−2/−4) lies 2.28 eV above the valence-band top and 1.54 eV below the conduction-band bottom. It takes more than one electron at once (negative U), and there the charge −3 lies 0.21 eV higher.", "At a charge of −5, one Ag atom nearby moves 2.1 Å towards the site, and then has 2 O at 2.01 Å, while one other Ag atom moves 1.1 Å towards the site. At a charge of −4, with one unpaired electron and 81% of the atoms' spin on one Ag and two O, one Ag atom nearby moves 2.1 Å towards the site, and then has 2 O at 1.99 to 2.04 Å, while one other Ag atom moves 1.1 Å towards the site. At a charge of −2, with three unpaired electrons and 88% of the atoms' spin on three Ag and four O, one Ag atom nearby moves 2.1 Å towards the site, and then has 2 O at 1.97 to 2.03 Å, while one other Ag atom moves 1.2 Å towards the site. At a charge of 0, with one unpaired electron and 70% of the atoms' spin on one O and one Ag, one O atom nearby moves 1.8 Å, into the empty site, and then has 2 O at 1.44 Å. At a charge of +2, with one unpaired electron and 69% of the atoms' spin on two O, one O atom nearby moves 1.9 Å, into the empty site, and then has 1 O at 1.34 Å, while one other O atom moves 1.6 Å, and 4 atoms have between them formed 2 O–O bonds of 1.33 Å.", "At a charge of +2, HSE06 leaves a force of 1.7 eV/Å, net of any in the perfect cell, on an atom, so that state might gain up to some tenths of an eV by relaxing.", "At a charge of −3 or above, the vacancy's holes can bond the anions around it in many ways. So further starting structures brought those anions together, or moved one towards the empty site. The most promising new structures, if any, were also relaxed in r²SCAN, and count where it finds them clearly lower. A still lower one isn't ruled out. At a charge of −5 the correction for the cell's size is 2.8 eV. It takes the charge as a point, and hasn't been tested here at so high a charge, so what rests on that state is less sure than usual.", "The study in r²SCAN has these doubts, which the hybrid hasn't tested. With the Fermi level at the conduction-band bottom, Mg on V's site and a distant vacancy of Mg together may cost less, so there this vacancy may turn into such a pair.", "In r²SCAN another spin lay about as low at a charge of 0. The hybrid wasn't run with that spin, so such a charge may be more stable than it seems here.", "At one or more charges, the potentials at the distant atoms, on which the correction for the supercell's size is aligned, disagree among themselves. So that correction is unusually uncertain there, and the values that it's likeliest to spoil aren't given."]}, "run_times": {"this_property": ["Our DFT code, r²SCAN single point (28 atoms, 36 k-points): 16 s on 4 vCPUs (AMD EPYC).", "Our DFT code, HSE06 single point with band energies (28 atoms, 32 k-points, bands at 3 k-points): 2.3 min on 16 vCPUs (AMD EPYC).", "Our DFT code, r²SCAN single point with band energies (28 atoms, 64 k-points, bands at 4 k-points): 22 s on 4 vCPUs (AMD EPYC).", "Our DFT code, r²SCAN DFPT Γ-point phonons, permittivity and Born charges with their ground state (28 atoms, 48 k-points, further k-points of its own for the field's response): 2.2 min on 16 vCPUs (AMD EPYC).", "pydefect, finite-size charge corrections, 99 runs: 2 to 4 s each on 4 vCPUs, summing to 4.4 min.", "Its runs, timed or not, include those on the perfect crystal, and the semilocal search for the defect's structures."]}}